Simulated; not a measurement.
{"formula": "YAlS3", "space_group": "R-3", "property": "spin–orbit splittings at the band edges", "method": {"name": "r²SCAN with spin–orbit coupling", "program": "dft", "known_error": "In our tests on 11 semiconductors with no atom heavier than tellurium, r²SCAN's split-off energies were typically 5% under the measured ones (in Carrier and Wei, arXiv:cond-mat/0403409), while its gaps are usually too narrow, and its spin splittings have had only one test against measurement (Sakano et al., arXiv:1205.3005)."}, "notes": ["The bands, and so the gap, were made self-consistent with spin–orbit coupling, with no atom moved.", "The crystal has an inversion, which with time reversal keeps every level twofold, so no band's spins are split.", "Coordinates of k are in the reciprocal axes of the conventional cell.", "The remaining notes are on the crystal's structure and ground state.", "The gap in r²SCAN is typically 20 to 30% too narrow, by our tests."], "caution": "The crystal's structure or ground state is in some doubt; see the notes after the results.", "structure": {"cell": {"a": 6.448, "c": 17.597}, "sites": [["Y", "6c", 0, 0, 0.1453], ["Al", "6c", 0, 0, 0.3419], ["S", "18f", 0.0137, 0.3778, 0.9236]], "relaxed_in": "r²SCAN", "starting_structure": "a calculated one from the Alexandria database"}, "values": {"r²SCAN_gap_without_the_coupling_eV": 2.43, "r²SCAN_gap_with_the_coupling_eV": 2.42, "valence_top_at": "Γ", "conduction_bottom_at": "near k = (0.31, 0.32, 0.82)", "valence_spin_splitting_meV": 0, "valence_spin_splitting_coefficient_α_eV_Å": 0, "conduction_spin_splitting_meV": 0, "conduction_spin_splitting_coefficient_α_eV_Å": 0}, "ground_state": {"method": "r²SCAN", "program": "dft", "energy_above_hull_meV_per_atom": 108, "magnetic_order": "none"}, "notes_on_the_results": {"notes": ["Without the coupling, the valence edge at Γ has three levels within 203 meV. With it, the second pair of levels there lies 181 meV lower than the first, and the third 252 meV lower. The closest fit to one threefold level has a split-off energy of 95 meV. That doesn't count as a value, since unrelated levels can fit an energy so far under their spread by chance.", "Without the coupling, the conduction edge isn't a threefold level that lies clear of the other bands, so it gets no split-off energy.", "The remaining notes are on the crystal's structure and ground state.", "Another structure of this formula, one from Alexandria in space group Ama2, lies 70 meV per atom below the crystal."]}, "run_times": {"this_property": ["r²SCAN+SOC single point with band energies (10 atoms, 50 k-points, with a search for the band edges over many further k-points): 5 s on 16 vCPUs (AMD EPYC)."]}}